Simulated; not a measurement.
{"material": "amorphous W₅₀Ni₂₅P₂₅", "nominal_atomic_percent": {"Ni": 25.0, "P": 25.0, "W": 50.0}, "how_its_cells_were_made": "The learned potential PET-MAD-S 1.6 cooled 6 melts of about 96 atoms (starting temperature 2500 to 2700 K) at 27 to 30 K/ps, with its pressure corrected to DFT's, to 45% of their starting temperature, and then to 300 K in a few ps. VASP, in r²SCAN at one k-point, without spin, then relaxed each glass's atoms and volume at 0 K. So fast a quench leaves more disorder than a real glass has, and the composition may really crystallise or unmix.", "cell": "Number 1 of 6. One cell's values scatter about the glass's.", "atoms_in_the_cell": {"Ni": 24, "P": 24, "W": 48}, "structure": {"method": "A learned potential's quench, relaxed in r²SCAN by VASP.", "cubic_cell_side_angstrom": 10.995, "positions_angstrom": {"Ni": [[2.13, 8.93, 0.32], [8.93, 5.8, 4.3], [7.89, 2.54, 0.01], [9.26, 3.65, 8.83], [8.32, 10.3, 8.1], [4.42, 6.43, 2.82], [4.88, 8.51, 7.09], [2.32, 1.94, 10.9], [2.48, 3.78, 9.25], [5.95, 9.16, 10.57], [9.82, 10.12, 6.17], [8.49, 0.23, 4.41], [2.23, 9.24, 5.18], [8.71, 2.95, 6.61], [8.11, 8.48, 9.67], [3.08, 6.16, 9.34], [0.23, 2.85, 9.89], [10.14, 7.41, 10.44], [7.61, 0.14, 10.28], [3.6, 7.06, 0.55], [1.65, 2.72, 2.2], [2.32, 5.12, 7.05], [5.49, 10.9, 8.88], [5.03, 1.12, 2.13]], "P": [[1.33, 7.75, 9.66], [8.95, 2.64, 1.88], [6.29, 1.5, 4.01], [1.08, 4.02, 0.46], [8.11, 6.6, 10.68], [8.26, 0.77, 6.53], [6.82, 4.98, 4.48], [4.89, 1.74, 8.05], [7.37, 4.37, 7.62], [1.27, 1.42, 3.87], [0.42, 6.63, 3.13], [1.74, 1.74, 8.64], [6.24, 10.93, 0.89], [8.58, 7.18, 6.07], [0.24, 8.48, 5.69], [1.2, 10.88, 0.04], [3.21, 9.95, 7.16], [9.17, 10.68, 2.45], [9.54, 1.43, 10.24], [4.07, 6.43, 7.26], [6.52, 9.08, 8.35], [10.1, 4.11, 5.14], [3.72, 2.71, 1.46], [3.77, 10.28, 3.9]], "W": [[10.32, 1.01, 8.0], [1.47, 10.24, 8.8], [10.86, 8.97, 1.62], [0.18, 10.3, 3.97], [8.75, 6.25, 8.34], [7.27, 1.99, 8.5], [10.34, 8.61, 8.12], [3.18, 2.75, 6.79], [4.59, 8.05, 4.73], [5.39, 3.76, 2.96], [7.59, 4.65, 1.73], [6.31, 10.1, 3.64], [9.96, 10.06, 10.34], [9.05, 8.61, 4.02], [4.8, 0.28, 5.88], [1.66, 0.7, 6.32], [4.6, 4.78, 0.35], [4.9, 4.26, 8.32], [10.85, 6.09, 6.4], [8.15, 3.05, 4.05], [2.4, 0.07, 2.1], [5.77, 6.88, 9.25], [7.18, 9.21, 5.88], [6.9, 4.53, 10.05], [0.4, 3.38, 7.23], [10.59, 4.33, 2.61], [4.64, 9.07, 1.83], [2.33, 8.25, 2.74], [9.24, 6.81, 1.92], [3.76, 8.74, 9.37], [3.6, 2.06, 4.13], [4.26, 4.91, 5.08], [1.57, 3.79, 4.79], [2.22, 6.56, 4.83], [6.79, 7.24, 3.47], [10.38, 1.63, 5.26], [2.49, 5.05, 2.44], [7.83, 9.08, 1.36], [0.41, 5.55, 8.88], [6.13, 6.9, 0.94], [3.85, 10.86, 10.87], [2.01, 7.72, 7.31], [10.8, 1.08, 1.45], [6.34, 6.32, 6.45], [5.32, 2.18, 10.51], [5.98, 2.95, 5.99], [9.71, 4.79, 0.01], [1.07, 6.44, 0.75]]}}, "density": {"method": "The volume that VASP's r²SCAN gave after the learned potential's quench.", "known_error": "Against 31 measured amorphous metals it was 3% high on average, and its root-mean-square error in a change was 9%.", "g_per_cm3": 13.7}, "resistivity": {"method": "Calculated by the Kubo–Greenwood formula, in r²SCAN without spin, by our plane-wave PAW DFT code, at 500 eV on a shifted 3×3×3 mesh. The formula's delta function is broadened to a half-width of 0.1 eV at 1/e of its height. The conductivity is averaged over the axes. The structure is VASP's relaxed one, with no thermal motion, so the temperature enters only by the Fermi function. Spin–orbit coupling, localisation beyond the cell, and a real sample's impurities, voids and surfaces are left out.", "known_error": "It narrowly missed our bar on 93 measured amorphous metals with under 40% of Mn, Fe and Co. It was about 10% low on average, and the root-mean-square error of the logarithm was 26% (32% among films), against 53% for one constant. By a split made afterwards, the 71 that are based on transition metals give 21% against 28%, with 83% of clearly different pairs in the right order, where our bar is 85%. All ten that measure over 300 µΩ cm came out at 0.4 to 0.7 of that. Only one of the 93 held nitrogen, and none was a boride or phosphide of an early transition metal.", "cautions": ["Some of these results are doubtful; see the notes after them."], "at_300_k_microohm_cm": 189.0, "at_other_broadenings_microohm_cm": {"0.05 eV": 207.0, "0.2 eV": 180.0, "0.4 eV": 174.0}, "notes_on_the_results": {"cautions": ["In this cell, the program found no broadening at which the conductivity is level at 300 K.", "Among the checked alloys that were calculated at 100 to 200 µΩ cm, one constant did as well as this method (22%), so a small difference from another such alloy may not be real."]}}, "density_of_states": {"method": "Our sums over the same levels, in r²SCAN without spin, by our plane-wave PAW DFT code, each broadened by exp(−x²/s²) with s = 0.15 eV, and counting both spins.", "known_error": "It wasn't checked against measurements. A measured Sommerfeld coefficient is larger than the bare one, by the electrons' coupling to vibrations and spins.", "at_the_fermi_level_per_ev_and_atom": 0.56}, "run_times": ["r²SCAN ground state and Kubo–Greenwood sums in our DFT code (96 atoms): 175 s on 16 vCPUs (AMD EPYC)."]}